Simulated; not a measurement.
{"formula": "Sr4Ti4O11", "space_group": "Amm2", "property": "surface energy and work function", "of": {"face": "(1 1 1)", "terminations": ["Sr2O5, with 2 Ti at 1.15 Å beneath it as cut", "2 Ti, with Sr2O6 at 1.10 Å beneath it as cut"]}, "method": {"name": "r²SCAN on a slab", "program": "dft", "known_error": "In our r²SCAN tests on four faces of Fe and Ni, work functions were 0.25 to 1.0 eV too low, and Fe's mean surface energy matched measurement; other magnets' are untested."}, "notes": ["The slab was started in the crystal's magnetic order, and no other was tried at the face.", "The surface stress is rough: in our test on one face of a metal, it went from 0.8 to 1.9 N/m with the mesh and the thickness.", "The cut breaks 20.7 Sr–O (2.70 to 2.88 Å) and 9.4 Ti–O (1.94 to 1.99 Å) bonds per nm², for the two new faces together.", "The slab's two sides differ, so its energy and stress are their means, and any pair of numbers is in the order of the terminations.", "The slab's atoms weren't shaken in DFT, so any distortion that orders the orbitals at the face may have been missed. In our tests with a U on six faces whose ions have a choice of orbitals, shaking lowered two surface energies, by 12 and 23%.", "The slab is bare and stoichiometric. A learned potential (PET-OMat) chose its cut and starting positions, from which r²SCAN relaxed it, with its middle held. A reconstruction may have been missed, and no other thickness was tried.", "The remaining notes are on the crystal's structure and ground state.", "Without a U, r²SCAN can turn an insulating oxide or halide with moments into a metal.", "r²SCAN can give a metal moments that are too large, or that the real one lacks, and can choose the wrong order."], "caution": "Some of these results are doubtful; see the notes after them.", "values": {"mean_surface_energy_J_per_m2": 1.28, "work_function_eV": [2.99, 3.13], "mean_tensile_surface_stress_averaged_over_directions_N_per_m": -1.6, "outer_atoms_move_out_from_slab_middle_A": [{"O": {"least": -1.97, "greatest": 0.39}, "Sr": -0.03}, {"Ti": -0.23}]}, "structure": {"cell": {"a": 7.805, "b": 7.845, "c": 7.834}, "sites": [["Sr", "4d", 0, 0.2489, 0], ["Sr", "4e", 0.5, 0.2495, 0.0009], ["Ti", "4c", 0.2419, 0, 0.7494], ["Ti", "4c", 0.2542, 0, 0.251], ["O", "2a", 0, 0, 0.2604], ["O", "2a", 0, 0, 0.7366], ["O", "2b", 0.5, 0, 0.2382], ["O", "4c", 0.2474, 0, 0.9968], ["O", "4c", 0.2694, 0, 0.5033], ["O", "8f", 0.2583, 0.2468, 0.7507]], "relaxed_in": "r²SCAN", "starting_structure": "a calculated one from the Open Quantum Materials Database", "slab": {"atoms": 57, "thickness_A": 13.6, "surface_cell": {"a": 5.54, "b": 9.57, "gamma": 90.0}}}, "ground_state": {"method": "r²SCAN", "program": "dft", "energy_above_hull_meV_per_atom": 35, "magnetic_order": "ferromagnetic", "kind_of_order_is_decided_in_this_method": false}, "notes_on_the_results": {"notes": ["Relaxing forms new Ti–O bonds of 2.05 Å in place of severed ones.", "It moves O atoms by up to 2.6 Å, so the values are of a face that has rearranged, and may no longer end as it was cut.", "In r²SCAN+U (U = 1.4 eV on Ti) the crystal is a metal. Here it's relaxed and cut without the U, which our slabs keep only for closed shells, or for magnets with a clear gap. The slab's d or f electrons may still have settled in other orbitals than the crystal's, which isn't checked directly.", "The remaining notes are on the crystal's structure and ground state.", "The crystal's relaxation began in space group Pm with 19 atoms in the primitive cell, and ended within 0.03 Å of the higher symmetry of space group Amm2.", "The magnetic order is undecided, since the lowest states are too close to rank with confidence."]}, "run_times": {"this_property": ["The learned potential PET-OMat, first guess at the structure, which DFT may not use (19 atoms): 8 s on 4 vCPUs (Intel Xeon).", "The learned potential PET-OMat, screening and relaxations of candidate slabs, 3 runs (at most 96 atoms): from 68 s (1 face) to 4.7 min (12 faces) on 16 vCPUs, summing to 7.0 min.", "r²SCAN relaxation in a fixed cell, 5 runs (spin-polarised, cell with vacuum): from 2.9 min (38 atoms, 35 k-points, 6 steps) to 11 min (76 atoms, 28 k-points, 6 steps) on 16 vCPUs (AMD EPYC), summing to 32 min.", "r²SCAN single point, 7 runs (spin-polarised): from 1.9 min (19 atoms, 840 k-points) to 7.5 min (57 atoms, 60 k-points, cell with vacuum) on 16 vCPUs (AMD EPYC), summing to 29 min.", "r²SCAN single point (76 atoms, 50 k-points, spin-polarised, cell with vacuum): 5.9 min on 32 vCPUs (AMD EPYC).", "Together these used 21 vCPU-hours.", "These runs were for 4 cuts of its faces together."]}}